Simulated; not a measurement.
{"formula": "LaYAsTe", "space_group": "R3m", "property": "plasma frequency and Fermi velocity", "method": {"name": "r²SCAN+rVV10", "program": "The DFT code and BoltzTraP2 26.3.1", "known_error": "In our tests on 28 metals, its plasma frequencies missed the measured ones by 13% in the median and were mostly too high, most of all in the magnets Fe and FeSn, at 1.7 and 2.6 times the measured."}, "notes": ["BoltzTraP2 interpolated the bands from 208 irreducible k-points. The sums over the Fermi surface are at 300 K, without spin–orbit coupling. The plasma frequency is Drude's, unscreened. All electrons are taken to have one mean free path λ, which isn't calculated. Correlations that make electrons heavier are left out."], "values": {"plasma_frequency_eV": 3.78, "rms_fermi_velocity_1e5_m_per_s": 6.17, "resistivity_times_mean_free_path_1e-16_ohm_m2": 22.0, "lowest_plasma_frequency_eV": 3.23, "highest_plasma_frequency_eV": 4.02, "resistivity_times_mean_free_path_along_best_axis_1e-16_ohm_m2": 19.6, "resistivity_times_mean_free_path_along_worst_axis_1e-16_ohm_m2": 29.1}, "structure": {"cell": {"a": 4.297, "c": 21.761}, "sites": [["La", "3a", 0, 0, 0], ["Y", "3a", 0, 0, 0.4808], ["As", "3a", 0, 0, 0.7457], ["Te", "3a", 0, 0, 0.2354]], "relaxed_in": "r²SCAN+rVV10", "starting_structure": "a calculated one from the Alexandria database"}, "ground_state": {"method": "r²SCAN+rVV10", "program": "dft", "energy_above_hull_meV_per_atom": 13, "magnetic_order": "none"}, "notes_on_the_results": {"notes": ["The plasma frequency is 4.02 eV in the ab plane and 3.23 along c, with a root mean square of 3.78. On their own k-mesh, these sums have 0.42 states per eV and atom at the Fermi level.", "The resistivity times λ is 19.6 × 10⁻¹⁶ Ω m² in the ab plane and 29.1 along c, with a harmonic mean of 22.0."]}, "run_times": {"this_property": ["r²SCAN+rVV10 single point with band energies, 2 runs (4 atoms, 400 k-points): 17 s (bands at 88 k-points) and 20 s (bands at 208 k-points) on 4 vCPUs (AMD EPYC).", "r²SCAN+rVV10 single point with band energies (4 atoms, 400 k-points, bands at 320 k-points): 9 s on 16 vCPUs (AMD EPYC).", "BoltzTraP2, band interpolation and Boltzmann transport, 2 runs (4 atoms, 2 bands): 4 s (88 irreducible k-points) and 4 s (208 irreducible k-points) on 4 vCPUs (AMD EPYC).", "Together these used 5.4 vCPU-minutes."]}}